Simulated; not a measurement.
{"formula": "Y2Ru5AlSi2", "space_group": "P4/mbm", "property": "Bader charges", "method": {"name": "r²SCAN, with Bader's analysis of the density", "program": "our DFT code", "known_error": "In our tests on over 100 crystals, our DFT code's and VASP's mean charges of an element differed by 0.01 e in the median, and by about 0.3 e at most, in perchlorates, where our DFT code's match a calculation with all the electrons."}, "notes": ["Sites are numbered by element in the order of the structure's list, and are given only where an element's atoms differ by 0.05 e or more.", "A Bader charge is not an oxidation state: in a salt it's usually smaller, and in an alloy it also counts how the atoms share the space.", "Our own script averages the atoms' charges, and gives any maximum of the density on a bond between two like atoms of a non-metal or metalloid to those atoms.", "Electrons between the atoms, as in an electride, count as an atom's unless the density has a maximum there."], "structure": {"cell": {"a": 9.921, "c": 3.202}, "sites": [["Y", "4g", 0.1731, 0.6731, 0], ["Ru", "2c", 0, 0.5, 0.5], ["Ru", "8j", 0.0674, 0.2071, 0.5], ["Al", "2a", 0, 0, 0], ["Si", "4g", 0.3723, 0.8723, 0]], "relaxed_in": "r²SCAN", "starting_structure": "a calculated one from the Alexandria database"}, "values": {"mean_charges_e": {"Y": 1.66, "Ru": -1.17, "Al": 1.49, "Si": 0.52}, "charges_of_unlike_sites_e": {"Ru1": -1.03, "Ru2": -1.21}, "mean_basin_volumes_Å3": {"Y": 13.5, "Ru": 20.2, "Al": 8.4, "Si": 10.5}}, "ground_state": {"method": "r²SCAN", "program": "our DFT code", "energy_above_hull_meV_per_atom": 29, "magnetic_order": "none"}, "run_times": {"this_property": ["Our DFT code, r²SCAN single point with Bader charges (20 atoms, 288 k-points): 35 s on 16 vCPUs (Intel Xeon)."]}}